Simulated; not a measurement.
{"step": "Si–Si + H₂O → Si–OH + H–Si", "site": "a vacancy of O", "place": "5.3 Å into the amorphous SiO₂ from interface 1, amorphous HfO₂ under amorphous SiO₂", "stack": "amorphous HfO₂ on amorphous SiO₂ (model 2)", "series": ["the reactions of one O vacancy (at O97, a vacancy of O) in a stack of amorphous HfO₂ on amorphous SiO₂ (model 2), by the reagent", "the step Si–Si + H₂O → Si–OH + H–Si, at the O vacancy of amorphous SiO₂ in a stack of amorphous HfO₂ on amorphous SiO₂ (model 2), by its depth at interface 1, amorphous HfO₂ under amorphous SiO₂"], "model": "The clean cell has 225 atoms and is 11.0 × 11.0 Å in the plane. It repeats 12 Å of amorphous HfO₂ and 13 Å of amorphous SiO₂, with no vacuum. The periodic stack has 12 Å of amorphous HfO₂ and 13 Å of amorphous SiO₂, with two abrupt interfaces and no hydrogen. Both glasses were melted and quenched together, with walls to keep their cations from mixing, on the learned potential NEP89, and then annealed on the learned potential PET-MAD, while a restraint kept the layers from polarising along the normal. This one was chosen from 12 that r²SCAN relaxed, by their energies, gaps, built-in fields and odd coordinations. r²SCAN aged it by keeping whichever of 630 local disturbances lowered it, and relaxed its atoms and its period at a fixed area. It is one model of many possible local structures.", "method": "Plane-wave PAW DFT in our DFT code, with waves that fade out about a cutoff of 510 eV and end at 561, the one k-point (¼, ¼, ¼) and 0.01 eV of Gaussian smearing. A model of springs sketched routes for this step, with its possible partners and the sides from which they meet. A learned potential followed those, and proposed 4 routes. The meta-GGA r²SCAN took a single point at each one's top, and relaxed the ends of each, with all atoms free in a fixed lattice. It ran a climbing-image nudged elastic band of five inner images on 2 of them, and the one with about the lowest top is given, with a preference for the named bonds and for low ends. The screened hybrid HSE06 then relaxed that route's ends and band again. The values in the double range-separated hybrid HISS are single points on HSE06's structures. The values in r²SCAN+rVV10 and the GGA RPBE are single points on r²SCAN's structures. The periodic images of each stage's fitted dipole are removed by this study's own model of layered dielectrics. Every functional's start, top and end were solved with a search for lower electronic states. This is one step at one site of one model, and another mechanism can be lower. The energies have no vibrations, tunnelling or temperature.", "known_errors": "Against 10 measured activation energies of H₂'s reaction with dangling bonds and of the H's loss, with zero-point terms, HSE06 was 0.35 eV off on average (16% of their size). That missed our marks, but beat predicting no change between like cases. The others' mean misses were: HISS 0.36 eV (17%), r²SCAN 0.39 eV (18%). At the Si and Ge of a channel, its barriers counted from H₂ in the gas were on average 0.33 eV too low (21%), and its energies to free an H atom 0.48 eV too high (18%). Some of the measured barriers count from H₂ dissolved in the oxide, which could move that first error by 0.1 eV (6%) either way. Those are all in Si, SiGe, SiC or SiO₂, and no other material's, passivant's or step's energy was checked. In 162 cases drawn at random, a wider search from another seed found a top over 0.1 eV lower in r²SCAN for 11, by up to 1.05 eV (65% of its barrier). In 124 cases, VASP's r²SCAN barrier on the same structures differed by 0.01 eV on average (0.9%). A site alone was relaxed once from the clean stack's structure, with no search for lower forms. ", "conventions": "The reaction energy is the end's less the start's. Each is this route's own local minimum, with the reactants or the products side by side, and their lowest form can lie well under it. Atoms keep their numbers in the clean stack, but for added ones and the site's own H, which follow those, and z runs across the layers. Each near atom is given in one periodic image, so a bond may cross the cell's edge. An IAO charge is an atom's charge in our DFT code's intrinsic atomic orbitals.", "bonds_in_HSE06": {"broken": ["Si123–Si147", "O226–H228"], "formed": ["Si123–O226", "Si147–H228"]}, "barrier_eV": {"HSE06": 1.0, "HISS": 1.14, "r²SCAN": 0.98, "r²SCAN+rVV10": 0.98, "RPBE": 0.92}, "reverse_barrier_eV": {"HSE06": 2.7, "HISS": 3.01, "r²SCAN": 2.81, "r²SCAN+rVV10": 2.79, "RPBE": 2.34}, "reaction_energy_eV": {"HSE06": -1.7, "HISS": -1.87, "r²SCAN": -1.83, "r²SCAN+rVV10": -1.81, "RPBE": -1.43}, "eV over the neutral site alone and H₂O in the gas": {"start": {"HSE06": -0.06, "HISS": -0.13, "r²SCAN": -0.29, "r²SCAN+rVV10": -0.5, "RPBE": 0.34}, "top": {"HSE06": 0.93, "HISS": 1.01, "r²SCAN": 0.69, "r²SCAN+rVV10": 0.48, "RPBE": 1.26}, "end": {"HSE06": -1.76, "HISS": -2.0, "r²SCAN": -2.11, "r²SCAN+rVV10": -2.31, "RPBE": -1.09}}, "agreement_of_the_functionals": {"spread_of_the_barrier": "0.22 eV, or 22% of HSE06's barrier", "all_give_the_reaction_energy_one_sign": true}, "paths": {"HSE06": {"distance_along_it_angstrom": [0.0, 1.55, 3.08, 4.52, 6.0, 7.55, 8.82], "uncorrected_energy_eV": [0.0, 0.12, 0.16, 1.0, -1.49, -1.63, -1.7], "lengths_angstrom": {"Si123–Si147": [2.39, 2.41, 2.43, 2.85, 3.5, 3.58, 3.57], "Si123–O226": [3.53, 2.73, 2.04, 1.81, 1.61, 1.61, 1.61], "Si147–H228": [5.06, 4.01, 3.07, 2.06, 1.45, 1.46, 1.46], "O226–H228": [0.96, 0.96, 0.97, 1.06, 2.19, 2.32, 2.37]}}, "r²SCAN": {"distance_along_it_angstrom": [0.0, 1.47, 2.89, 4.41, 5.83, 7.5, 8.91], "uncorrected_energy_eV": [0.0, 0.11, 0.16, 0.98, -1.56, -1.75, -1.83], "lengths_angstrom": {"Si123–Si147": [2.4, 2.41, 2.43, 2.83, 3.47, 3.61, 3.58], "Si123–O226": [3.52, 2.83, 2.1, 1.82, 1.62, 1.61, 1.61], "Si147–H228": [5.07, 4.03, 3.17, 2.07, 1.45, 1.46, 1.46], "O226–H228": [0.96, 0.96, 0.97, 1.07, 2.17, 2.37, 2.39]}}}, "hydrogen's_vibrations_in_r²SCAN": {"moving_atoms_with_all_others_held": ["H228"], "harmonic_modes_per_cm": {"start": [375, 1111, 3723], "top": ["409i", 1266, 2036], "end": [785, 958, 2320]}, "zero_point_energy_to_add_eV": {"barrier": {"H": -0.118, "D": -0.084}, "reverse_barrier": {"H": -0.047, "D": -0.033}, "reaction_energy": {"H": -0.071, "D": -0.05}}}, "rates": {"about": "Estimates as (kT/h) exp(−barrier/kT), with any zero-point term above, and with no entropy or tunnelling. They are for atoms that already lie as at that end, so the supply of a reactant isn't in them. A barrier under 0.15 eV has none, nor has a path with no top between its ends, or an end that is held or that lies over a dip. The isotope ratio is from the harmonic partition functions of the modes above. An error of 0.1 eV is a factor of 18 at 125 °C, and of 6 at 400 °C.", "forward at 125 °C": {"log10_per_second": {"HSE06": 1.8, "HISS": 0.0, "r²SCAN": 2.0, "r²SCAN+rVV10": 2.0, "RPBE": 2.8}, "spread_in_decades": 2.8, "rate_over_that_with_D_for_every_moving_H": 3.3}, "forward at 400 °C": {"log10_per_second": {"HSE06": 6.5, "HISS": 5.5, "r²SCAN": 6.7, "r²SCAN+rVV10": 6.7, "RPBE": 7.1}, "spread_in_decades": 1.6, "rate_over_that_with_D_for_every_moving_H": 2.3}, "reverse at 125 °C": {"log10_per_second": {"HSE06": -20.7, "HISS": -24.6, "r²SCAN": -22.1, "r²SCAN+rVV10": -21.8, "RPBE": -16.1}, "spread_in_decades": 8.5, "rate_over_that_with_D_for_every_moving_H": 1.7}, "reverse at 400 °C": {"log10_per_second": {"HSE06": -6.7, "HISS": -9.0, "r²SCAN": -7.5, "r²SCAN+rVV10": -7.4, "RPBE": -4.0}, "spread_in_decades": 5.0, "rate_over_that_with_D_for_every_moving_H": 1.5}}, "electrons_in_HSE06": {"gap of amorphous HfO₂, eV": 5.55, "start": {"iao_charges": {"O226": -0.79, "H227": 0.39, "H228": 0.39, "Si123": 1.38, "Si147": 1.4}, "localised orbitals over the valence edge of amorphous HfO₂": [{"eV": 0.06, "spin": "both", "filling": 1.0, "largest_shares": {"O226": 0.63}}, {"eV": 0.36, "spin": "both", "filling": 1.0, "largest_shares": {"Si123": 0.26, "Si147": 0.24, "O108": 0.12, "O45": 0.08}}]}, "top": {"iao_charges": {"O226": -0.69, "H227": 0.43, "H228": 0.29, "Si123": 1.68, "Si147": 1.14}, "localised orbitals over the valence edge of amorphous HfO₂": [{"eV": 2.13, "spin": "both", "filling": 1.0, "largest_shares": {"Si147": 0.29, "H228": 0.21, "O226": 0.1, "O73": 0.08}}]}, "end": {"iao_charges": {"O226": -0.84, "H227": 0.42, "H228": -0.18, "Si123": 1.81, "Si147": 1.58}}}, "ends_in_HSE06": {"start": [{"atom": "O226", "bonds_angstrom": {"H228": 0.958, "H227": 0.962}, "bond_angles_degrees": [103.6]}, {"atom": "H227", "bonds_angstrom": {"O226": 0.962}}, {"atom": "H228", "bonds_angstrom": {"O226": 0.958}}, {"atom": "Si123", "bonds_angstrom": {"O217": 1.607, "O88": 1.631, "O108": 1.653, "Si147": 2.394}, "bond_angles_degrees": [89.6, 98.4, 103.6, 104.7, 111.8, 146.8]}, {"atom": "Si147", "bonds_angstrom": {"O204": 1.6, "O73": 1.631, "O45": 1.646, "Si123": 2.394}, "bond_angles_degrees": [88.2, 105.1, 106.0, 108.6, 120.8, 122.7]}], "end": [{"atom": "O226", "bonds_angstrom": {"H227": 0.956, "Si123": 1.608}, "bond_angles_degrees": [121.5]}, {"atom": "H227", "bonds_angstrom": {"O226": 0.956}}, {"atom": "H228", "bonds_angstrom": {"Si147": 1.456}}, {"atom": "Si123", "bonds_angstrom": {"O226": 1.608, "O217": 1.611, "O108": 1.617, "O88": 1.633}, "bond_angles_degrees": [103.3, 105.7, 111.0, 111.1, 112.0, 113.8]}, {"atom": "Si147", "bonds_angstrom": {"H228": 1.456, "O204": 1.6, "O45": 1.619, "O73": 1.619}, "bond_angles_degrees": [103.5, 105.5, 108.9, 110.0, 113.5, 114.9]}]}, "near_atoms_in_HSE06_angstrom": {"start": {"H228": [-1.64, 2.27, -1.44], "O226": [-1.74, 1.32, -1.58], "H227": [-0.93, 1.07, -2.03], "Si123": [-0.79, -1.73, -0.09], "Si147": [1.55, -1.3, 0.23], "O171": [1.2, 1.87, -0.13], "O73": [2.39, -0.28, -0.73], "Si141": [1.97, 1.13, -1.35], "O109": [0.92, 0.91, -2.55], "O108": [-0.45, -2.45, -1.53], "O88": [-0.99, -2.82, 1.11], "O204": [2.18, -1.27, 1.69], "O217": [-2.26, -1.1, -0.28], "O45": [1.85, -2.8, -0.37], "O202": [-1.61, 0.24, 3.0], "O47": [-3.21, 0.96, 0.96], "Si148": [1.0, -3.16, -1.7], "Si130": [1.03, 3.46, -0.06], "Si127": [-3.6, -0.24, -0.07], "Si128": [-3.06, 0.82, 2.58], "O77": [-0.04, 3.87, -1.21], "O51": [0.85, 0.49, 4.04], "O71": [1.83, -2.57, -2.94], "Si139": [1.06, 0.85, -4.17], "Si137": [-0.72, 0.32, 4.35], "Si133": [-1.47, -4.34, 1.23], "O214": [-4.29, 0.12, -1.47], "Si153": [3.01, -2.1, 2.79], "O203": [-0.33, 0.34, -4.81], "O174": [4.51, 0.72, 1.94], "O111": [2.29, -1.71, 4.18], "O89": [-1.26, -5.07, -0.2], "O189": [-3.78, 3.25, -2.22], "O110": [-2.33, 2.42, -4.36], "Si150": [-3.78, 2.63, -3.73]}, "top, those over 0.1 Å from the start": {"H228": [0.0, 0.0, 0.0], "O226": [-0.92, 0.12, -0.51], "H227": [-0.67, 0.38, -1.42], "Si123": [-1.11, -1.67, -0.3], "Si147": [1.65, -1.21, 0.27], "O73": [2.61, -0.22, -0.69], "Si141": [2.11, 1.16, -1.33], "O109": [1.0, 0.88, -2.49], "O108": [-0.44, -2.33, -1.62], "O88": [-1.04, -2.66, 1.0], "O204": [2.4, -1.3, 1.69], "O217": [-2.73, -1.61, -0.5], "O47": [-3.21, 0.62, 0.86], "Si148": [1.03, -3.06, -1.7], "Si127": [-3.86, -0.53, -0.1], "Si128": [-3.07, 0.69, 2.48], "Si133": [-1.44, -4.23, 1.17], "O214": [-4.42, 0.11, -1.47], "Si153": [3.03, -2.13, 2.89], "O89": [-1.26, -4.96, -0.26]}, "end, those over 0.1 Å from the start": {"H228": [1.02, -0.51, 1.27], "O226": [-0.68, -0.34, -0.38], "H227": [-0.93, 0.29, 0.29], "Si123": [-1.37, -1.79, -0.47], "Si147": [2.02, -1.15, 0.43], "O73": [2.68, -0.15, -0.66], "Si141": [2.08, 1.17, -1.35], "O109": [1.09, 0.81, -2.56], "O108": [-0.66, -2.47, -1.76], "O88": [-1.16, -2.71, 0.86], "O204": [3.15, -1.69, 1.43], "O217": [-2.96, -1.69, -0.68], "O45": [1.52, -2.49, -0.33], "O202": [-1.51, 0.24, 2.9], "O47": [-3.13, 0.52, 0.81], "Si148": [0.88, -2.98, -1.71], "Si127": [-3.96, -0.55, -0.12], "Si128": [-3.0, 0.66, 2.43], "O77": [0.05, 3.95, -1.29], "O51": [0.86, 0.59, 4.09], "O71": [1.79, -2.45, -2.92], "Si133": [-1.44, -4.27, 1.12], "O214": [-4.61, 0.15, -1.42], "Si153": [3.27, -2.23, 2.93], "O174": [4.56, 0.58, 2.14], "O111": [2.2, -1.6, 3.95], "O89": [-1.31, -5.05, -0.29]}}, "other_routes_in_r²SCAN": ["Its top lies 0.15 eV under the given one's, and in it Si123–O226 doesn't change as named."], "run_times": ["r²SCAN relaxation in our DFT code (225 atoms): 92 s on 16 vCPUs (AMD EPYC).", "r²SCAN single point with a search for lower states in our DFT code, 5 runs (224 to 227 atoms): 206 to 795 s each on 16 vCPUs (AMD EPYC, Intel Xeon).", "sketches of the reaction's routes from a model of springs: 4 s on 2 vCPUs (AMD EPYC).", "searches for saddles and their ends with a learned potential, and not DFT (227 atoms): 170 s on one shared H100.", "r²SCAN single point in our DFT code, 4 runs (227 atoms): 73 to 363 s each on 16 vCPUs (AMD EPYC, Intel Xeon).", "r²SCAN relaxation of a reaction's end in our DFT code, 9 runs (224 to 227 atoms): 136 to 320 s each on 16 vCPUs (AMD EPYC, Intel Xeon).", "r²SCAN elastic band in our DFT code, 2 runs (227 atoms): 1,646 to 2,500 s each on 16 vCPUs (AMD EPYC, AMD EPYC 9755).", "HSE06 relaxation in our DFT code (225 atoms): 489 s on 16 vCPUs (AMD EPYC).", "HSE06 single point with a search for lower states in our DFT code (225 atoms): 54 s on one H200.", "HSE06 relaxation of a reaction's end in our DFT code, 3 runs (224 to 227 atoms): 495 to 1,080 s each on 16 vCPUs (AMD EPYC, Intel Xeon).", "HSE06 elastic band in our DFT code (227 atoms): 141 s on one H100.", "HSE06 single point with a search for lower states in our DFT code, 4 runs (224 to 227 atoms): 935 to 3,456 s each on 32 vCPUs (AMD EPYC, Intel Xeon).", "HISS single point with a search for lower states in our DFT code, 4 runs (224 to 227 atoms): 1,130 to 1,359 s each on 32 vCPUs (AMD EPYC).", "HISS single point with a search for lower states in our DFT code (225 atoms): 68 s on one H200.", "RPBE single point with a search for lower states in our DFT code, 5 runs (224 to 227 atoms): 120 to 198 s each on 16 vCPUs (AMD EPYC, AMD EPYC 9755).", "r²SCAN+rVV10 single point with a search for lower states in our DFT code, 5 runs (224 to 227 atoms): 145 to 470 s each on 16 vCPUs (AMD EPYC, Intel Xeon).", "r²SCAN displacements of hydrogen in our DFT code, 3 runs (227 atoms): 207 to 396 s each on 16 vCPUs (AMD EPYC, Intel Xeon)."]}